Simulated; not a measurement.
{"formula": "Sr2CoTeO6", "space_group": "P2_1/c", "property": "quasiparticle band gap", "method": {"name": "G₀W₀ from r²SCAN, without phonons or spin–orbit coupling", "program": "VASP 6.6.1", "known_error": "In our tests on 16 magnetic insulators of 3d metals, G₀W₀ from r²SCAN missed the measured gap, mostly an optical one, by 0.35 eV on average and by 1.1 at worst, and was usually too narrow."}, "notes": ["The d orbitals of Co are filled as in the ground state, but neither r²SCAN nor G₀W₀ has a U.", "Spin–orbit coupling on Te can narrow the gap by tenths of an eV or more where its p or d states form a band edge, above all a degenerate one.", "VASP gives the quasiparticle levels, in the ground state's magnetic order, and our own scripts extrapolate them in k-points and basis and interpolate them between k-points.", "The remaining notes are on the crystal's structure and ground state.", "In our tests on oxides, the gap in r²SCAN with a U missed measured ones by 0.5 eV on average, and was about as often too wide as too narrow.", "r²SCAN+U can choose the wrong magnetic order, or give one to a crystal that really has none."], "values": {"band_gap_eV": null, "numerical_error_eV": 0.35}, "structure": {"cell": {"a": 5.654, "b": 5.622, "c": 9.744, "beta": 125.37}, "sites": [["Sr", "4e", 0.2533, 0.0151, 0.7503], ["Co", "2a", 0, 0, 0], ["Te", "2d", 0.5, 0, 0.5], ["O", "4e", 0.2047, 0.0064, 0.261], ["O", "4e", 0.269, 0.7174, 0.0293], ["O", "4e", 0.3143, 0.2374, 0.0295]], "relaxed_in": "r²SCAN+U (U = 2.3 eV on Co)", "starting_structure": "a calculated one from the Materials Project"}, "ground_state": {"method": "r²SCAN+U", "program": "our DFT code", "energy_above_hull_meV_per_atom": 0, "band_gap_eV": 2.49, "band_gap_with_spin_orbit_eV": 2.49, "magnetic_order": "antiferromagnetic"}, "notes_on_the_results": {"notes": ["The gap is roughly 2.3 eV, but its numerical error is too large for it to be given as a value.", "By their charge within the atoms' spheres, the states at the top are 73% Co d and 18% O p, and those at the bottom 25% Te s, 24% O p and 14% O s. At the k-points that were calculated, the lowest empty level with 35% or more of its charge in d orbitals lies 0.79 eV above the bottom. It has 42% in them, with most on Co. In r²SCAN that margin is 0.06 eV. In these runs r²SCAN's own gap is 1.60 eV. The electrons' permittivity ε∞, in the RPA on r²SCAN's orbitals, is 4.0 on the finest mesh. The quasiparticles' weights Z are 0.69 at the top and 0.81 at the bottom.", "Convergence: meshes of 1, 8 and 12 k-points, with the screening and the empty bands cut off at 100 eV, put the two edge states 2.51 eV apart. Extrapolating the mesh changes that by 0.00 eV, and extrapolating the basis by −0.25 eV. These steps are numerical, and only their sum is G₀W₀'s gap. The basis's effect was found on a coarse mesh, in the chemical cell with parallel spins, with cutoffs of up to 340 eV, and carried to these states by a fit on their orbitals. The gap's numerical error is about ±0.35 eV, mostly from the basis."]}, "run_times": {"this_property": ["Our DFT code, r²SCAN+U single point with band energies (40 atoms, 96 k-points, bands at 4 k-points, spin-polarised): 2.1 min on 16 vCPUs (Intel Xeon)."]}}